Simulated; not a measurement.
{"formula": "MgZrPdCu", "space_group": "F-43m", "property": "orbital make-up of the electronic states", "method": {"name": "r²SCAN, with Löwdin's projections of the states", "program": "our DFT code", "known_error": "In our tests on 61 crystals, our DFT code and VASP agreed within 0.05 eV on a centre and 1 point on a share nine times in ten, but another choice of orbitals often changes a share by 10 to 60% of itself, and typically moves a centre by 0.1 eV, or by 0.3 for an early metal's d and 0.7 for a metal's p."}, "notes": ["Our DFT code projects the states on free atoms' orbitals, made orthogonal by Löwdin's method, and our own script averages over energy, so counts and shares are approximate.", "A shell's centre is the mean energy of the middle 80% of its filled states, over all its element's atoms, and its marks are the means around their 10% and 90% points. Its count includes its share of the bonds, so a formally empty shell has one too.", "Energies are from the Fermi level, and states are counted down to −12 eV, or −17 for Zr 4d. A shell may have gaps between its marks, so its centre is a mean and needn't be a level. Weight in a distant band can pull a mark far out, and the centre too.", "Densities of states are of both spins, and are converged to about 5%, except beside narrow peaks and in dips. Those at the Fermi level are averaged over about 0.1 eV, so beside a steep edge they take in its tail.", "The rest of the states lies in shells that aren't named, such as most elements' outer s, or in no orbital, as between the atoms. Most metals' empty p shells aren't projected on, so their neighbours' counts and shares take in part of that weight."], "structure": {"cell": {"a": 6.448}, "sites": [["Mg", "4a", 0, 0, 0], ["Zr", "4b", 0.5, 0.5, 0.5], ["Pd", "4c", 0.25, 0.25, 0.25], ["Cu", "4d", 0.75, 0.75, 0.75]], "relaxed_in": "r²SCAN", "starting_structure": "a calculated one from the Alexandria database"}, "values": {"filled_shells": {"Zr 4d": {"electrons_per_atom": 3.3, "centre_eV": -2.23, "lower_mark_eV": -4.6, "upper_mark_eV": -0.2}, "Pd 4d": {"electrons_per_atom": 9.3, "centre_eV": -3.63, "lower_mark_eV": -4.6, "upper_mark_eV": -2.4}, "Cu 3d": {"electrons_per_atom": 9.7, "centre_eV": -3.19, "lower_mark_eV": -4.0, "upper_mark_eV": -2.5}}, "states_at_the_fermi_level_per_eV_per_atom": 0.73, "mean_states_per_eV_per_atom_in_ranges_from_the_fermi_level": {"−1.5 to 0 eV": 0.56, "−0.3 to 0 eV": 0.67, "0 to 0.3 eV": 0.73, "0 to 1.5 eV": 0.43}, "shares_at_the_fermi_level_percent": {"Zr 4d": 57, "Pd 4d": 8, "Cu 3d": 7, "the rest": 28}, "states_at_the_fermi_level_per_eV_per_atom_of_its_element": {"Zr 4d": 1.66, "Pd 4d": 0.24, "Cu 3d": 0.19}}, "ground_state": {"method": "r²SCAN", "program": "our DFT code", "energy_above_hull_meV_per_atom": 23, "magnetic_order": "none"}, "notes_on_the_results": {"notes": ["Within 1.5 eV of the Fermi level the density of states, per eV and atom and averaged over about 0.1 eV, is highest (0.77) at +0.15 eV. It stays above half of that from −1.73 to +0.38 eV, which reaches beyond those 1.5 eV. Within 1.5 eV of the Fermi level it is lowest (0.19) at +0.65 eV."]}, "run_times": {"this_property": ["Our DFT code, r²SCAN single point with density of states (4 atoms, 10×10×10 k-mesh, 18×18×18 k-mesh for the density of states): 40 s on 4 vCPUs (Intel Xeon)."]}}